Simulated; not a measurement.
{"formula": "Hf27P16", "space_group": "Immm", "property": "relaxed structure and formation energy", "method": {"name": "r²SCAN", "program": "dft", "known_error": "On compounds other than oxides and halides in our tests, it missed measured formation enthalpies by 0.06 eV per atom and volumes by 1.6% on average. Its competing phases and elements may have used any of our builds. Put on one zero, their energies agreed within 0.13 meV per atom in nine of ten, but about one magnetic run in fifty ended in another state."}, "notes": ["A learned potential took the relaxation's first steps, and DFT finished it. No distortion of lower symmetry was looked for, except any that an order of spins or orbitals brings, so the crystal may be unstable against one.", "The values with spin–orbit coupling rest on a further run, with no atom moved and the spins started along c. All the others leave it out.", "The hull is built from a list of measured and predicted phases of these elements, in the same method. Most of those were relaxed by a learned potential and then loosely by DFT, which in a few left the potential's cell as it was.", "In our tests the cohesive energies of 22 transition metals missed by 0.4 eV per atom on average, and a compound carries its elements' errors in proportion.", "The states at the Fermi level are averaged over about 0.1 eV.", "A label such as Hf1 counts that element's sites, in the structure's order.", "The formation energy is relative to hcp Hf and black P (measured enthalpies usually start from red P or else from white P, which lies higher).", "Our list of phases has no other structure of this formula, so none was compared."], "caution": "Some of these results are doubtful; see the notes after them.", "structure": {"cell": {"a": 3.53, "b": 18.579, "c": 23.04}, "sites": [["Hf", "2a", 0, 0, 0], ["Hf", "4g", 0, 0.4165, 0], ["Hf", "4j", 0.5, 0, 0.2154], ["Hf", "4j", 0.5, 0, 0.3526], ["Hf", "8l", 0, 0.1315, 0.3912], ["Hf", "8l", 0, 0.1333, 0.1827], ["Hf", "8l", 0, 0.2457, 0.071], ["Hf", "8l", 0, 0.3136, 0.2155], ["Hf", "8l", 0, 0.4065, 0.4196], ["P", "4g", 0, 0.1386, 0], ["P", "4h", 0, 0.191, 0.5], ["P", "4i", 0, 0, 0.1246], ["P", "4i", 0, 0, 0.4392], ["P", "8l", 0, 0.0762, 0.2854], ["P", "8l", 0, 0.2689, 0.3436]], "relaxed_in": "r²SCAN", "before_relaxation": {"source": "a calculated one from the Materials Project", "space_group": "Immm", "cell": {"a": 3.519, "b": 18.57, "c": 23.031}, "sites": [["Hf", "2a", 0, 0, 0], ["Hf", "4g", 0, 0.4166, 0], ["Hf", "4j", 0.5, 0, 0.2155], ["Hf", "4j", 0.5, 0, 0.3524], ["Hf", "8l", 0, 0.1315, 0.3913], ["Hf", "8l", 0, 0.1332, 0.1826], ["Hf", "8l", 0, 0.2456, 0.0711], ["Hf", "8l", 0, 0.3134, 0.2154], ["Hf", "8l", 0, 0.4064, 0.4196], ["P", "4g", 0, 0.1385, 0], ["P", "4h", 0, 0.1911, 0.5], ["P", "4i", 0, 0, 0.1247], ["P", "4i", 0, 0, 0.4392], ["P", "8l", 0, 0.0763, 0.2853], ["P", "8l", 0, 0.2688, 0.3435]]}}, "values": {"formation_energy_eV_per_atom": -1.173, "energy_above_hull_meV_per_atom": 19, "cohesive_energy_eV_per_atom": 6.43, "band_gap_eV": 0.0, "states_at_fermi_level_per_eV_per_atom": 0.41, "unenhanced_sommerfeld_coefficient_mJ_per_K2_per_mol_of_atoms": 0.96, "density_g_per_cm3": 11.68, "volume_Å3_per_atom": 17.57, "magnetic_order": "ferromagnetic", "kind_of_order_is_decided_in_this_method": false, "net_moment_μB_per_formula_unit": 0.77, "formation_energy_with_spin_orbit_eV_per_atom": -1.176, "band_gap_with_spin_orbit_eV": 0.0, "states_at_fermi_level_with_spin_orbit_per_eV_per_atom": 0.42, "dimensions_of_bonding": 3, "is_polar": false, "nearest_neighbours_Å": {"Hf–P": 2.58}, "neighbours": {"Hf1": "4 P (2 at 2.58 and 2 at 2.87 Å) and 10 Hf (8 at 3.09 and 2 at 3.53 Å)", "Hf2 and Hf4": "6 P at 2.66 to 2.74 Å and 11 Hf at 3.10 to 3.80 Å [distorted HfP₆ trigonal prism]", "Hf3": "6 P (2 at 2.74 and 4 at 2.78 Å) and 9 Hf at 3.13 to 3.56 Å [distorted HfP₆ trigonal prism]", "Hf5": "4 P at 2.65 to 2.78 Å and 10 Hf at 3.01 to 3.53 Å", "Hf6": "4 P (1 at 2.59, 2 at 2.61 and 1 at 2.81 Å) and 10 Hf at 3.04 to 3.53 Å", "Hf7": "5 P (1 at 2.58, 2 at 2.66 and 2 at 2.68 Å) and 10 Hf at 3.01 to 3.57 Å", "Hf8": "5 P (2 at 2.70, 2 at 2.71 and 1 at 3.07 Å) and 10 Hf at 3.10 to 3.56 Å", "Hf9": "5 P (2 at 2.68, 2 at 2.69 and 1 at 3.10 Å) and 11 Hf at 3.04 to 3.70 Å", "P1": "7 Hf (3 at 2.58 and 4 at 2.69 Å)", "P2": "8 Hf (2 at 2.67, 4 at 2.68 and 2 at 2.74 Å)", "P3 and P6": "9 Hf at 2.61 to 3.10 Å", "P4 and P5": "8 Hf at 2.59 to 2.78 Å and 1 P at 2.80 to 2.83 Å"}, "lowest_mixture_of_other_formulas": [{"formula": "Hf3P2", "space_group": "Pnma", "share_of_atoms": 0.581, "formation_energy_eV_per_atom": -1.26, "structure_is_from": "the Materials Project"}, {"formula": "Hf2P", "space_group": "Pnnm", "share_of_atoms": 0.419, "formation_energy_eV_per_atom": -1.096, "structure_is_from": "the Materials Project"}], "energy_above_that_mixture_meV_per_atom": 19}, "notes_on_the_results": {"notes": ["Through its 4 to 6 P, each Hf shares faces with 0 to 3 Hf, edges with 8 to 12 Hf, and corners with 12 to 15 Hf (Hf–P–Hf 85 to 145°).", "The relaxed crystal is itself among the listed phases, one from the Materials Project, and the Materials Project or the COD lists a sample in its space group.", "The magnetic order is undecided, since a rougher run with opposed spins, which are slight within the atomic spheres, ended near or below parallel spins and wasn't followed up. DFT often gives a metal weak moments that the real one lacks, so this one's may not be real."]}, "run_times": {"relaxation_and_ground_state": ["The learned potential PET-MAD, first guess at the structure, which DFT may not use (43 atoms): 15 s on 4 vCPUs (AMD EPYC).", "r²SCAN single point, 11 runs: from 17 s (43 atoms, 40 k-points, light settings) to 4.0 min (86 atoms, 20 k-points, spin-polarised, light settings) on 16 vCPUs (AMD EPYC), summing to 14 min.", "r²SCAN relaxation (43 atoms, 96 k-points, spin-polarised, 5 steps): 3.0 min on 16 vCPUs (AMD EPYC).", "r²SCAN single point with band energies (43 atoms, 135 k-points, bands at 70 k-points, spin-polarised): 5.0 min on 16 vCPUs (Intel Xeon).", "r²SCAN single point with density of states (43 atoms, 48 k-points, 384-point k-mesh for the density of states, spin-polarised): 2.0 min on 16 vCPUs (AMD EPYC).", "r²SCAN+SOC single point with density of states (43 atoms, 48 k-points, 384-point k-mesh for the density of states): 9.4 min on 16 vCPUs (AMD EPYC).", "Together these used 9.0 vCPU-hours."]}}